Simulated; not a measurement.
{"formula": "CaHAt2", "space_group": "P-1", "property": "refractive index and optical absorption", "method": {"name": "r²SCAN with spin–orbit coupling, by independent particles, with the shift that would give HSE06's gap without the coupling, and without excitons, local fields or phonons", "program": "dft", "known_error": "In our tests it missed 15 measured gaps of compounds of Tl, Pb or Bi by 0.4 eV on average, mostly too low, and eight refractive indices were 4% too high."}, "notes": ["Each transition is smeared by 0.1 eV, which limits how well an onset is placed.", "Local fields would lower the index and the absorption most for light polarised perpendicular to its layers. In our tests on four layered semiconductors, that index less the one within the layers was 0.2 to 0.6 too high, so a large birefringence may be half the real one, and a small one many times too small or of the wrong sign.", "The onsets rest on HSE06's gap, which is too narrow in such halides, and leave out excitons, which lower a real edge and so take back part of that error. In our tests on five, that gap lay from 1.5 eV under the measured edge of absorption to 0.3 above it.", "The remaining notes are on the crystal's structure and ground state.", "Nearly all the compounds of At from which the hull is built are copies of like elements' compounds, so a missing competing phase is likelier than usual.", "Spin–orbit coupling, left out unless a result names it, is strong in At. In our r²SCAN tests it raised four astatides' formation energies by 0.2 eV per At atom, lowered KAtF₄'s by as much, and narrowed the astatides' gaps by up to 0.9 eV.", "The gap in r²SCAN+rVV10 is typically 20 to 30% too narrow, by our tests.", "With spin–orbit coupling a gap in r²SCAN+rVV10 is usually too narrow, so it needn't be nearer the real one than the gap without."], "values": {"refractive_index_at_long_wavelengths": 2.03, "electronic_permittivity": 4.12, "refractive_index_at_589_nm": 2.12, "refractive_index_at_589_nm_by_polarisation": {"nearly perpendicular to the ab plane": 2.08, "at 38° from b": 2.14, "at 39° from a": 2.15}, "birefringence_at_long_wavelengths": 0.055, "birefringence_at_589_nm": 0.07, "abbe_number": 15, "onset_of_direct_absorption_at_1_per_μm_eV": 3.79, "onset_above_band_gap_eV": 0.29, "onset_of_direct_absorption_at_10_per_μm_eV": 4.14, "direct_absorption_at_589_nm_per_μm": 0, "efficiency_of_an_ideal_solar_cell_0.5_μm_thick_by_direct_absorption_percent": 0.5}, "structure": {"cell": {"a": 4.588, "b": 7.972, "c": 9.023, "alpha": 116.78, "beta": 104.64, "gamma": 90.07}, "sites": [["Ca", "2i", 0.2448, 0.2461, 0.4912], ["H", "2i", 0.0584, 0.0296, -0.0033], ["At", "2i", 0.132, 0.4704, 0.2625], ["At", "2i", 0.371, 0.0487, 0.7407]], "relaxed_in": "r²SCAN+rVV10", "starting_structure": "a guess, made by putting other elements into another crystal's structure, with its cell estimated from like compounds, by learned potentials and a fit to DFT's volumes"}, "ground_state": {"method": "r²SCAN+rVV10", "program": "dft", "energy_above_hull_meV_per_atom": 22, "magnetic_order": "none"}, "notes_on_the_results": {"notes": ["Every transition is moved up by 0.50 eV, which without the coupling would make the least direct gap 4.41 eV, as in HSE06. The coupling narrows r²SCAN's least direct gap by 0.90 eV, to 3.01 eV, which the shift makes 3.51 eV. It narrows r²SCAN's band gap by 0.90 eV, and the same change turns the 4.41 eV in HSE06 into 3.50 eV.", "Some polarisation reaches 1 per μm at 3.74 eV, and at 3.88 eV all of them do, a spread of 0.15 eV. The first polarisation lies at 9° from a and the last nearly perpendicular to the ab plane, 89° apart.", "Up to 11 eV, the mean ε₂, smoothed by 0.1 eV, has peaks of 6.3 at 5.8 eV and 3.6 at 9.3 eV.", "Without the coupling, by the same functional and shift, absorption would reach 1 per μm at 4.67 eV, which is 0.26 eV above its band gap of 4.41 eV; the spread between polarisations would be 0.13 eV; the index at 589 nm would be 2.06; the Abbe number would be 19.9; a film's efficiency would be 0.0%."]}, "run_times": {"this_property": ["r²SCAN single point (8 atoms, 45 k-points): 23 s on 4 vCPUs (Intel Xeon).", "r²SCAN single point (8 atoms, 144 k-points): 16 s on 16 vCPUs (Intel Xeon).", "r²SCAN single point with band energies (8 atoms, 45 k-points, bands at 154 k-points): 24 s on 16 vCPUs (Intel Xeon).", "r²SCAN single point with band energies (8 atoms, 45 k-points, bands at 37 k-points): 30 s on 4 vCPUs (Intel Xeon).", "HSE06 single point with band energies (8 atoms, 24 k-points, bands at 6 k-points): 25 s on 16 vCPUs (Intel Xeon).", "r²SCAN+SOC single point with band energies (8 atoms, 45 k-points, with a search for the band edges over many further k-points): 8.1 min on 16 vCPUs (Intel Xeon).", "r²SCAN+SOC single point with independent-particle optics (8 atoms, 96 k-points, 768-point k-mesh for the optics, 118 empty bands): 26 min on 32 vCPUs (Intel Xeon).", "r²SCAN single point with independent-particle optics (8 atoms, 96 k-points, 768-point k-mesh for the optics, 59 empty bands): 5.2 min on 16 vCPUs (Intel Xeon).", "r²SCAN single point with independent-particle optics (8 atoms, 60 k-points, 59 empty bands, k·p interpolation between the k-points): 23 min on 4 vCPUs (Intel Xeon).", "Together these used 19 vCPU-hours."]}}